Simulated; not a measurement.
{"film": "porous organosilicate glass (SiCOH) with two methyl groups to three Si", "guest": "Zn", "method": "Plane-wave PAW DFT in our DFT code, at Γ, in fixed periodic cells with one added atom of the guest. Many starts were proposed by a learned potential, and r²SCAN found every structure here, with a cutoff of 330 eV, coarse grids and a held total spin. Energies are single points at those structures, with a free spin and the program's search for lower electronic states, in r²SCAN, r²SCAN+rVV10 and PBEsol at 570 eV, and in HSE06 and DD-PBE0 at 510 eV. (The cutoffs are smooth, and the program's warnings quote their upper ends, 10% higher.) Another method may prefer another site, spin or path than r²SCAN's. DD-PBE0 is PBE0 with 1/ε∞ of exact exchange, here 0.54. A full shell with a wide gap was tested for a magnetic state only in r²SCAN. There is no spin–orbit coupling, and no thermal or zero-point term. A cell's highest filled and lowest empty Kohn–Sham levels are given where they lie at the guest, shifted for its images, which can put them outside the gap.", "cells": "The film is modelled by 5 periodic cells, with no surface, which were chosen from 12 for a low energy and a wide gap. Each was built from chosen groups, with no dangling bond, by Wooten, Winer and Weaire's bond switching on our own rough springs, at a chosen 1.12 g/cm³ and around a pore about 1 nm wide, so its chemistry is assumed, and a deposited film has more defects. The learned potential PET-MAD-S 1.6 then relaxed each, with or without a brief anneal, and kept whichever of 50 or more local disturbances lowered it, and r²SCAN+rVV10 relaxed it to zero stress. This record uses 3 of them.", "check_against_measurements": "We found no measured energy of solution or charge level to check these against. Ten ions' bonds in silica, two silicate glasses and As₂Se₃ were a mean of 3.7% from those in X-ray absorption, and mostly too long, which missed our mark of 3%. The measured ions have compensating charges nearby, which these lack, and six are in a glass of another composition.", "known_errors": "Cells scatter by a median 0.14 eV, and in 10 trials another seed's first search moved the stablest energy by a mean of 0.15 eV (each about 6% of a typical one), and at worst by 0.65 eV. In cells four times as large, 9 energies at charge +1 moved by a mean of 0.02 eV (about 1%), 16 at +2 by 0.10 eV (2%), and 10 at higher charges by 0.25 eV (5%), and at worst by 0.53 eV. About a tenth of charged sites have a potential that is centred away from the guest, and can be further off. VASP's r²SCAN, at the same structures, differed from 21 energies of solution by a mean of 0.04 eV (1.5%). A search twice as hard found a site over 0.1 eV lower for 16 of 81 charges, and ended that much higher for 3. Real films have rarer and deeper sites, and other defects, than a few small cells do, and their density may differ.", "film_alone": {"atoms_in_a_cell": {"Si": 27, "C": 18, "O": 45, "H": 54}, "density_g_per_cm3": 1.29, "r²SCAN_permittivity_at_Γ_as_a_median_of_three_cells": {"static": 2.59, "optical": 1.85}, "gap_at_Γ_eV": {"r²SCAN": 6.39, "r²SCAN+rVV10": 6.26, "PBEsol": 5.65, "HSE06": 7.02, "DD-PBE0": 10.24}}, "definitions": "An energy of solution is that of moving one atom from its own crystal (hcp Zn, relaxed in each semilocal method on a dense mesh), or from the vacuum, to the lowest site found in a cell. Any electrons go to or from the middle of that method's gap. A real contact sets another Fermi level, and each eV higher adds the charge × 1 eV, so a negative energy needn't mean that the metal dissolves. A charge is the whole cell's, and needn't be the guest's oxidation state. Its images are corrected by Kumagai and Oba's scheme. Charges from 0 to +2 were tried. A learned potential relaxed over 100 starts in a cell, in its voids and its bonds, and at each charge r²SCAN relaxed the lowest few and some others. The guest replaces no atom, so a slow reaction with the film could end lower. A charge has values only if r²SCAN leaves no loose electron, hole or spin in the film in at least half of the cells, though the film's own bonds may take up or give a pair of electrons. A level under 0 or over the gap lies in a band. Two of the film's atoms count as bonded up to 0.33 Å over their covalent radii's sum, unless both are Si, Ge, B or P and they share two or more N, O or C neighbours. A bond is listed as broken or made only if their distance also changes by over 0.5 Å, and a metal's contacts with metals, Si or Ge aren't listed.", "stablest_charge_at_mid-gap": {"r²SCAN": "0", "r²SCAN+rVV10": "0", "PBEsol": "0", "HSE06": "0", "DD-PBE0": "0"}, "its_mean_energy_of_solution_eV": {"from_its_crystal": {"r²SCAN": 1.39, "r²SCAN+rVV10": 1.45, "PBEsol": 1.51}, "from_the_free_atom": {"r²SCAN": -0.09, "r²SCAN+rVV10": -0.24, "PBEsol": -0.07, "HSE06": -0.01, "DD-PBE0": 0.02}}, "mean_charge_levels_over_the_valence_edge_eV": {"r²SCAN": {"+2/+1": 1.95, "+1/0": 2.04}, "r²SCAN+rVV10": {"+2/+1": 1.99, "+1/0": 2.11}, "PBEsol": {"+2/0": 1.78}, "HSE06": {"+2/0": 2.59}, "DD-PBE0": {"+2/+1": 4.88, "+1/0": 4.88}}, "methods_agree_on": {"the_stablest_charge": true, "the_sign_from_its_crystal": true, "the_sign_from_the_free_atom": false}, "by_charge": {"0": {"mean_from_its_crystal_eV": {"r²SCAN": 1.39, "r²SCAN+rVV10": 1.45, "PBEsol": 1.51}, "mean_from_the_free_atom_eV": {"r²SCAN": -0.09, "r²SCAN+rVV10": -0.24, "PBEsol": -0.07, "HSE06": -0.01, "DD-PBE0": 0.02}, "r²SCAN_lowest_sites": {"cell 1": {"from_its_crystal_eV": 1.39, "film's_bonds_changed": "none", "neighbours_Å": "none (the nearest is H at 3.06)", "guest's_Bader_charge_e": 0.06, "cell's_moment_μB": 0, "highest_filled_level": {"over_the_film's_valence_edge_eV": 1.84, "share_on_the_guest": 0.8}, "atoms_within_3.6_Å_of_the_guest_xyz": "H -0.48 -0.74 2.93; H -1.25 0.86 -2.76; H -0.16 2.97 -1.05; H -0.59 -2.81 -1.54; O 2.38 -2.22 -0.78; O 3.47 -0.20 0.40"}, "cell 2": {"from_its_crystal_eV": 1.37, "film's_bonds_changed": "none", "neighbours_Å": "none (the nearest is H at 3.37)", "guest's_Bader_charge_e": 0.05, "cell's_moment_μB": 0, "highest_filled_level": {"over_the_film's_valence_edge_eV": 1.77, "share_on_the_guest": 0.86}, "atoms_within_3.6_Å_of_the_guest_xyz": "H 0.67 0.69 3.23; H 1.68 0.67 -3.02"}, "cell 3": {"from_its_crystal_eV": 1.4, "film's_bonds_changed": "none", "neighbours_Å": "none (the nearest is O at 3.45)", "guest's_Bader_charge_e": 0.04, "cell's_moment_μB": 0, "highest_filled_level": {"over_the_film's_valence_edge_eV": 1.76, "share_on_the_guest": 0.89}, "atoms_within_3.6_Å_of_the_guest_xyz": "O -0.54 2.46 2.36; H 2.47 -1.26 2.13; O -2.79 1.35 1.66"}}}, "+1": {"mean_from_its_crystal_eV": {"r²SCAN": 2.54, "r²SCAN+rVV10": 2.47, "PBEsol": 2.63}, "mean_from_the_free_atom_eV": {"r²SCAN": 1.06, "r²SCAN+rVV10": 0.78, "PBEsol": 1.05, "HSE06": 0.98, "DD-PBE0": 0.26}, "r²SCAN_lowest_sites": {"cell 1": {"from_its_crystal_eV": 2.48, "charge_correction_in_that_eV": 0.5, "film's_bonds_changed": "none", "neighbours_Å": "O 2.21, O 2.22, O 2.25", "guest's_Bader_charge_e": 0.79, "cell's_moment_μB": 1.0, "guest's_Hirshfeld_moment_μB": 0.65, "highest_filled_level": {"over_the_film's_valence_edge_eV": 1.3, "share_on_the_guest": 0.63}, "lowest_empty_level": {"over_the_film's_valence_edge_eV": 2.93, "share_on_the_guest": 0.59}, "atoms_within_3.6_Å_of_the_guest_xyz": "O 1.02 0.70 -1.83; O 1.81 -0.78 1.02; O -0.78 -2.11 0.10; H -1.88 2.01 -1.13; Si 1.32 -0.83 2.60; Si 0.35 2.20 -2.17; O 0.05 -1.81 2.60; O 0.84 0.64 3.04; Si -1.67 -2.49 -1.28; Si -0.74 -2.82 1.60; O -0.73 -2.05 -2.54; C -1.48 2.11 -2.14; Si 2.29 -0.13 -2.52; O 3.08 -0.77 -1.25; Si 3.10 -1.45 0.20; H -1.84 1.27 -2.73; O 0.92 3.24 -1.08; O -2.95 -1.51 -1.31; H 2.45 2.22 1.37"}, "cell 2": {"from_its_crystal_eV": 2.51, "charge_correction_in_that_eV": 0.48, "film's_bonds_changed": "none", "neighbours_Å": "O 2.16, O 2.19, O 2.27", "guest's_Bader_charge_e": 0.79, "cell's_moment_μB": 1.0, "guest's_Hirshfeld_moment_μB": 0.7, "highest_filled_level": {"over_the_film's_valence_edge_eV": 1.04, "share_on_the_guest": 0.66}, "lowest_empty_level": {"over_the_film's_valence_edge_eV": 2.84, "share_on_the_guest": 0.64}, "atoms_within_3.6_Å_of_the_guest_xyz": "O -1.32 1.22 1.20; O 1.93 0.32 0.97; O 0.96 1.95 -0.63; O 1.78 -2.23 0.63; Si 2.35 1.77 0.25; Si -2.42 1.84 0.10; H 0.23 -2.35 -1.94; O -1.53 2.49 -1.09; Si 2.44 -1.12 1.60; Si -0.05 3.14 -1.16; O -3.27 0.61 -0.44; O 0.05 0.62 3.33; Si -1.18 1.53 2.84"}, "cell 3": {"from_its_crystal_eV": 2.62, "charge_correction_in_that_eV": 0.49, "film's_bonds_changed": "none", "neighbours_Å": "O 2.20, O 2.24, O 2.27", "guest's_Bader_charge_e": 0.78, "cell's_moment_μB": 1.0, "guest's_Hirshfeld_moment_μB": 0.73, "highest_filled_level": {"over_the_film's_valence_edge_eV": 0.91, "share_on_the_guest": 0.69}, "lowest_empty_level": {"over_the_film's_valence_edge_eV": 2.65, "share_on_the_guest": 0.66}, "atoms_within_3.6_Å_of_the_guest_xyz": "O -0.84 -1.26 -1.59; O -0.98 -1.05 1.71; O 1.58 -1.25 -1.05; Si 0.56 -1.94 -2.16; O 0.23 0.93 2.87; H 2.71 -0.01 1.53; Si -0.88 -0.19 3.14; Si -2.50 -1.50 -1.56; O -2.79 -1.84 0.00; Si 2.85 -1.81 -0.13; Si -2.09 -2.28 1.39; H -3.05 0.88 -1.37"}}}, "+2": {"mean_from_its_crystal_eV": {"r²SCAN": 3.78, "r²SCAN+rVV10": 3.6, "PBEsol": 3.61}, "mean_from_the_free_atom_eV": {"r²SCAN": 2.31, "r²SCAN+rVV10": 1.92, "PBEsol": 2.03, "HSE06": 1.83, "DD-PBE0": 0.5}, "r²SCAN_lowest_sites": {"cell 1": {"from_its_crystal_eV": 3.77, "charge_correction_in_that_eV": 2.04, "film's_bonds_changed": "none", "neighbours_Å": "O 1.98, O 2.02, H 2.07, O 2.09", "guest's_Bader_charge_e": 1.36, "cell's_moment_μB": 0, "lowest_empty_level": {"over_the_film's_valence_edge_eV": 2.81, "share_on_the_guest": 0.38}, "atoms_within_3.6_Å_of_the_guest_xyz": "O -1.46 0.99 0.91; O -0.55 -1.24 -1.50; H 1.65 1.17 -0.42; O 0.29 -1.47 1.46; H 0.65 0.87 -1.98; C 1.06 1.59 -1.27; O 1.75 -1.77 -0.56; H 0.36 2.35 -0.95; O -2.72 0.04 -1.16; Si 0.80 -2.20 -1.85; Si 1.72 -2.22 1.01; O 0.38 1.57 2.58; Si -1.17 1.12 2.59; Si -2.22 -1.40 -1.71; Si -2.99 0.94 0.17; Si -0.88 -1.85 2.64; O -1.32 -0.38 3.17"}, "cell 2": {"from_its_crystal_eV": 3.61, "charge_correction_in_that_eV": 2.02, "film's_bonds_changed": "none", "neighbours_Å": "O 2.03, O 2.07, O 2.11, O 2.20, O 2.26, O 2.27", "guest's_Bader_charge_e": 1.41, "cell's_moment_μB": 0, "lowest_empty_level": {"over_the_film's_valence_edge_eV": 3.25, "share_on_the_guest": 0.32}, "atoms_within_3.6_Å_of_the_guest_xyz": "O -1.19 -1.33 0.97; O 1.52 1.37 -0.34; O -0.46 -0.56 -1.98; O 0.40 1.16 1.82; O 1.19 -1.84 0.53; O -1.42 1.48 -0.98; Si 0.08 -2.12 1.74; Si -0.84 0.99 -2.44; Si 1.32 2.31 1.05; O -3.18 0.25 0.49; Si 1.97 1.71 -1.91; O 0.46 -1.17 2.99; O 0.56 1.74 -2.71; Si -2.87 -1.24 1.02; Si 1.87 -2.69 -0.74; Si -2.90 1.69 -0.20; Si 0.24 0.42 3.33; Si -0.57 -2.15 -2.56; O 0.71 -2.86 -1.87"}, "cell 3": {"from_its_crystal_eV": 3.96, "charge_correction_in_that_eV": 1.96, "film's_bonds_changed": "none", "neighbours_Å": "O 1.92, O 1.99, O 2.02, O 2.11", "guest's_Bader_charge_e": 1.39, "cell's_moment_μB": 0, "lowest_empty_level": {"over_the_film's_valence_edge_eV": 2.77, "share_on_the_guest": 0.37}, "atoms_within_3.6_Å_of_the_guest_xyz": "O 1.83 -0.48 0.29; O -0.73 0.34 -1.82; O -1.22 0.97 1.29; O -1.40 -1.41 0.71; Si -2.46 -0.15 0.97; O 1.73 0.92 -1.85; Si 0.62 0.29 -2.87; Si 2.85 0.41 -0.77; O -2.98 0.27 -0.49; O 0.79 -2.64 1.30; Si 2.12 -1.72 1.45; Si -2.40 0.71 -1.96; Si -0.80 -2.77 1.50; H 1.11 -2.08 -2.42; Si -1.12 2.05 2.59; H 1.32 -0.35 3.31"}}}}, "doubts": ["Some of these results are doubtful; see the notes after them."], "notes_on_the_results": {"doubts": ["No lower charge than the stablest was tried."]}, "run_times": ["the guest's starting places, by geometry alone, 3 runs: 23 to 45 s each on 4 vCPUs (Intel Xeon).", "relaxations with a learned potential, and not DFT, 18 runs (145 atoms): 7 to 45 s each on one shared H100.", "relaxations at each charge, in r²SCAN at the searches' cutoff, in our DFT code, 3 runs (145 atoms): 1,187 to 8,520 s each on 8 vCPUs (AMD EPYC, Intel Xeon).", "single points in r²SCAN, then r²SCAN+rVV10, then PBEsol, with the search for lower states, in our DFT code, 12 runs (144 to 145 atoms): 53 to 327 s each on 8 vCPUs (AMD EPYC, Intel Xeon).", "single points in HSE06, then DD-PBE0, with the search for lower states, in our DFT code, 3 runs (144 atoms): 16 to 21 s each on one H200.", "single points in HSE06, then DD-PBE0, with the search for lower states, in our DFT code, 6 runs (145 atoms): 210 to 1,271 s each on 16 vCPUs (AMD EPYC, Intel Xeon).", "relaxations of the film with the guest taken out, in r²SCAN at the searches' cutoff, in our DFT code, 3 runs (144 atoms): 209 to 396 s each on 4 vCPUs (Intel Xeon).", "single points in HSE06, then DD-PBE0, with the search for lower states, in our DFT code, 3 runs (145 atoms): 19 to 33 s each on one H100.", "single points in r²SCAN, with the search for lower states, in our DFT code, 2 runs (144 atoms): 51 to 254 s each on 8 vCPUs (AMD EPYC, Intel Xeon).", "the free atom in r²SCAN, in our DFT code (1 atoms): 19 s on 8 vCPUs (AMD EPYC).", "the free atom in r²SCAN+rVV10, in our DFT code (1 atoms): 18 s on 8 vCPUs (AMD EPYC).", "the free atom in PBEsol, in our DFT code (1 atoms): 8 s on 8 vCPUs (AMD EPYC).", "the free atom in HSE06, in our DFT code (1 atoms): 29 s on 8 vCPUs (AMD EPYC).", "the free atom in DD-PBE0, in our DFT code (1 atoms): 84 s on 8 vCPUs (Intel Xeon).", "the guest's own crystal, relaxed in r²SCAN, in our DFT code (2 atoms): 11 s on 8 vCPUs (AMD EPYC).", "the guest's own crystal, relaxed in r²SCAN+rVV10, in our DFT code (2 atoms): 12 s on 8 vCPUs (AMD EPYC).", "the guest's own crystal, relaxed in PBEsol, in our DFT code (2 atoms): 8 s on 8 vCPUs (AMD EPYC)."]}